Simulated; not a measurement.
{"material": "amorphous Zn₆₅Al₁₄Si₁₃Sn₈ oxide", "nominal_atomic_percent": {"Al": 6.14, "O": 56.14, "Si": 5.7, "Sn": 3.51, "Zn": 28.51}, "how_its_cells_were_made": "The learned potential PET-MAD-S 1.6 cooled 6 melts of about 99 atoms (starting temperature 2400 to 2800 K) at 52 to 62 K/ps, with its pressure corrected to DFT's, to 45% of their starting temperature, and then to 300 K in a few ps. VASP, in r²SCAN+rVV10 without spin, then relaxed each glass's atoms and volume at 0 K. Springs kept the hot anions from pairing. So fast a quench leaves more disorder than a real glass has, and the composition may really crystallise or unmix.", "cell": "Number 1 of 6. One cell's values scatter about the glass's.", "atoms_in_the_cell": {"Al": 6, "O": 55, "Si": 6, "Sn": 3, "Zn": 28}, "structure": {"method": "A learned potential's quench, last relaxed in r²SCAN+rVV10 by our DFT code.", "cubic_cell_side_angstrom": 10.551, "positions_angstrom": {"Al": [[6.0, 2.46, 3.12], [9.67, 0.25, 0.28], [7.2, 7.72, 2.37], [6.04, 10.17, 3.81], [4.42, 8.59, 1.88], [1.25, 8.04, 7.23]], "O": [[1.18, 7.67, 1.87], [7.36, 10.26, 7.31], [5.48, 9.86, 9.84], [9.46, 2.85, 3.62], [0.81, 9.74, 7.6], [5.91, 5.75, 9.92], [7.32, 9.08, 3.46], [0.25, 1.62, 0.38], [9.81, 6.54, 9.95], [5.81, 7.37, 7.94], [8.01, 8.38, 9.53], [4.85, 10.16, 2.52], [2.19, 4.86, 7.3], [2.89, 6.19, 0.29], [3.47, 1.03, 0.29], [10.11, 3.16, 7.36], [2.48, 0.53, 6.26], [2.41, 7.78, 5.97], [9.67, 5.07, 2.25], [7.77, 5.52, 8.0], [9.28, 0.58, 9.01], [6.84, 1.15, 3.94], [4.06, 4.75, 2.3], [2.18, 10.31, 3.65], [4.3, 2.08, 3.73], [3.84, 7.6, 3.2], [7.53, 2.88, 6.29], [1.57, 2.81, 4.93], [5.08, 9.71, 5.26], [9.75, 0.36, 5.31], [10.34, 9.13, 10.51], [9.88, 7.91, 4.2], [4.11, 4.76, 4.99], [10.28, 7.27, 6.81], [0.81, 4.1, 10.04], [1.74, 7.31, 8.74], [10.02, 0.02, 2.23], [5.85, 7.85, 1.26], [7.94, 7.69, 6.1], [1.73, 1.73, 8.49], [9.26, 5.46, 5.17], [5.29, 4.7, 7.56], [3.33, 9.04, 0.53], [6.39, 2.08, 9.36], [8.7, 7.76, 1.49], [7.93, 0.77, 0.57], [2.04, 2.55, 2.08], [4.94, 2.12, 6.88], [3.16, 10.08, 8.66], [6.3, 2.71, 1.42], [8.49, 3.29, 10.43], [1.71, 5.31, 3.84], [3.47, 3.74, 9.79], [7.01, 6.32, 3.3], [6.46, 3.88, 3.99]], "Si": [[6.18, 5.79, 8.3], [2.02, 0.28, 7.79], [9.25, 7.93, 10.53], [3.93, 10.2, 10.08], [7.26, 2.25, 0.21], [9.29, 7.09, 5.47]], "Sn": [[2.96, 3.66, 3.66], [2.02, 2.47, 10.51], [2.12, 5.38, 9.19]], "Zn": [[9.08, 9.78, 3.81], [6.34, 8.73, 6.58], [9.72, 2.51, 9.07], [5.7, 3.75, 5.86], [5.29, 5.62, 3.61], [6.75, 1.52, 7.37], [4.81, 3.06, 8.58], [1.37, 3.17, 6.87], [8.45, 1.88, 4.93], [1.71, 7.97, 10.55], [0.08, 4.32, 4.11], [9.39, 10.51, 7.2], [10.18, 6.83, 2.6], [2.57, 6.31, 2.32], [4.24, 0.96, 5.6], [10.52, 1.99, 2.32], [0.97, 9.4, 2.5], [3.27, 8.86, 4.64], [8.71, 4.31, 6.8], [1.06, 0.87, 4.9], [8.67, 7.21, 8.04], [5.98, 7.89, 9.89], [8.1, 4.69, 3.35], [9.62, 4.81, 0.34], [2.76, 5.91, 5.74], [4.58, 5.02, 0.49], [7.33, 10.37, 9.33], [3.32, 0.87, 2.41]]}}, "density": {"method": "The volume that VASP's r²SCAN+rVV10 gave after the learned potential's quench.", "known_error": "It was 4% from the measured density (root mean square) in 45 oxide glasses and dense films.", "g_per_cm3": 4.8}, "thermal_conductivity": {"method": "Calculated by the harmonic theory of Allen and Feldman, in r²SCAN+rVV10 without spin, by our plane-wave PAW DFT code. That relaxed the cell's atoms again at its volume, to 0.003 eV/Å, and found its force constants by perturbation theory, at 500 eV and Γ. They were interpolated to 4×4×4 wavevectors, with the long-ranged forces of the Born charges. A mode's diffusivity sums its couplings to the others by the heat flux, and we gave that sum's delta function a Gaussian's standard deviation of 1.1 meV, which is four spacings of the lower half of the modes. The modes have Bose–Einstein statistics, and the structure is frozen at every temperature. Anharmonicity, the long free paths of sound waves, any electrons' heat and a film's interfaces are left out.", "known_error": "It usually reads low, and it failed its check on films. For about 55 bulk oxide glasses at room temperature, it gave a median 0.8 of the measured value, and 0.65 to 1.1 for eight in ten. About a quarter of those were measured as diffusivities, which we multiplied by our own heat capacities. For 19 oxide and nitride films the median was 0.8 too, but that range was 0.5 to 1.6, and it predicted the changes between one laboratory's films no better than assuming none. In–Zn and In–Ga–Zn oxides read 0.45 to 0.75, and no oxide of Hf or Zr could be checked. Other temperatures are nearly unchecked, and the cold values can be much lower still, as Si₃N₄'s was at 100 K.", "at_300_k_w_per_m_k": 0.766, "along_x_y_and_z_at_300_k_w_per_m_k": [0.728, 0.745, 0.823], "by_temperature_w_per_m_k": {"100 K": 0.438, "150 K": 0.574, "200 K": 0.663, "250 K": 0.723, "300 K": 0.766, "400 K": 0.818, "500 K": 0.847, "600 K": 0.865}}, "dielectric_response": {"method": "Perturbation theory in r²SCAN+rVV10 by our DFT code, on a shifted 2×2×2 mesh, with the ions' part from the harmonic modes at Γ. One soft mode can dominate that part in a cell.", "known_error": "These weren't themselves checked against measurements. In 356 oxide cells both constants were a median 2% above those of a method in VASP, whose static constant erred by about 25% against measured oxides. That one was 1.6 to 1.8 times too high for five of nine films with much La or Zr, and only 0.4 to 0.6 of the four highest measured constants, those of Nb₂O₅, SrTa₂O₆, LaLuO₃ and a bismuth borate.", "electronic_dielectric_constant": 3.48, "static_dielectric_constant": 11.0, "mean_born_charges_e": {"Al": 2.75, "O": -1.93, "Si": 3.21, "Sn": 3.77, "Zn": 2.1}}, "run_times": ["r²SCAN+rVV10 relaxation, perturbation theory with a field and Allen–Feldman sums in our DFT code (98 atoms): 553 s on 16 vCPUs (AMD EPYC)."]}